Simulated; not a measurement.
{"material": "A free film of anatase (I4₁/amd) TiO2 with (100) faces, 8 layers of cations thick, with its lattice free, bare", "series": ["A free film of anatase (I4₁/amd) TiO2 with (100) faces, 8 layers of cations thick, bare. What changes is the strain."], "method": "Plane-wave PAW DFT in VASP 6.6.1, with static nuclei and a 600 eV cutoff, on a neutral periodic film of Ti16O32 with 14 Å of vacuum and a dipole correction. It was cut from the crystal's r²SCAN+rVV10 structure (indexed on a cell of 3.775, 3.775 and 9.530 Å at 90.0°, 90.0° and 90.0°), with a face of 3.775 × 9.530 Å at 90.0°. Energies are on a 3×1 k-mesh that is shifted off Γ. Levels are on a 4×2 one with Γ, which can miss a band's edge, and so are HSE06's energies, as differences from r²SCAN+rVV10's. One-shot HSE06 is HSE06's energy and levels on r²SCAN+rVV10's orbitals, without self-consistency. There is no vibrational energy, substrate or electrode. It began as the film that was found at that lattice with the help of the learned potential PET-MAD, whose search is in its own record, and r²SCAN+rVV10 then relaxed its atoms and its face's cell, with steps from PET-MAD. Areas are those before that, and its bonds are compared with the crystal's with that strain undone. Every atom was free, with no symmetry. The other functionals' values are single points on that structure and on its crystal's. By our own marks, a film keeps its phase if at most a twentieth of its middle layers' bonds break, as few are new, and as vectors they lie within 0.35 Å of the crystal's on average. A bond that moves by over 1.2 Å counts as broken.", "known_errors": ["r²SCAN+rVV10's bare surface energies, as means over Wulff shapes, against 17 measured on oxides, nearly all by calorimetry on powders: 28% off on average (our mark is 25%), and 7 are too large in size; the changes between them are 79% off (mark 50%), and 37 of 49 go the right way. This missed our marks. The measurements disagree too: monoclinic ZrO2 has 3.45 J/m² by its heat of solution (Radha et al., 2009), and 1.93 by that of adsorbing water (Drazin and Castro, 2015).", "r²SCAN+rVV10's shifts of the outer atoms, against 18 from diffraction on TiO2, Al2O3, MgO and ZnO: 64% off on average (our mark is 40%), and 12 are too large in size; 16 of 18 have the right sign. This missed our marks.", "The crystals' ionisation energies in HSE06, one-shot or self-consistent, against 9 from photoemission on oxides and GaN: 7% off on average (our mark is 10%), and 3 are too large in size; the changes between them are 71% off (mark 50%), and 24 of 27 go the right way. This missed our marks.", "A search with twice the effort, from another seed, found a lower form, by over 0.02 J/m², in 0 of 40 bare films that keep their phase. The largest gain was 0.00 J/m², or 0% of their mean surface energy.", "The records give the forms so found, but a film with no such start may have missed as much.", "In PBEsol, Quantum ESPRESSO's energies for each area differ from VASP's by 1.1% on average, in 82 of our bare films.", "On average over the 83 of our bare TiO2 films that had both, one-shot HSE06 differs from self-consistent HSE06 by 1.2% in the energy for each area, -0.04 eV (-0.4%) in the ionisation energy and +0.40 eV (+10.1%) in the gap.", "All these functionals put the anatase, brookite and α-PbO₂-type crystals under rutile, but calorimetry has the first two 27 and 7 meV per cation over it (Ranade et al., 2002), so comparisons of TiO2's phases are biased against rutile."], "thickness_at_the_crystal's_density_nm": 1.51, "r²SCAN+rVV10_phase": "Of the 60 bonds that its middle has as cut, it has broken 0, and it has made 0 new. As vectors they lie 0.08 Å from the crystal's. The coordination there is 5.9. So it keeps its phase.", "energies": {"about": "The film's energy over that of its crystal, for the area of its two faces, so it's their mean.", "surface_energy_J_per_m2": {"r²SCAN+rVV10": 0.954, "r²SCAN": 0.777, "PBEsol": 0.679, "LDA": 0.865, "one-shot HSE06": 0.667, "spread_as_percent_of_the_main_value": 30}, "the_compound's_usual_phase": "rutile (P4₂/mnm)", "the_film's_energy_over_that_phase's_crystal_meV_per_cation": {"r²SCAN+rVV10": 263.5, "r²SCAN": 175.5, "PBEsol": 127.1, "LDA": 206.9, "one-shot HSE06": 96.6}, "its_own_crystal's_part_of_that_meV_per_cation": {"r²SCAN+rVV10": -4.3, "r²SCAN": -42.5, "PBEsol": -63.4, "LDA": -35.8, "one-shot HSE06": -90.5}}, "r²SCAN+rVV10_stress": {"principal_strains_percent": [-0.41, -0.9], "energy_gained_by_freeing_the_lattice_meV_per_cation": 4.2}, "levels_eV": {"the_top's_vacuum_over_the_bottom's": {"r²SCAN+rVV10": 0.0, "r²SCAN": 0.0, "PBEsol": 0.0, "LDA": 0.0}, "about_the_edges": "Against the vacuum beside each face. The film's own edges are its last filled and first empty levels, wherever in the film they lie. The crystal's edges are those of the bulk, placed by the mean potential at the middle layers' cations, so they leave out surface states and confinement.", "the_film's_own_edges": {"r²SCAN+rVV10": {"top": {"ionisation_energy": 7.38, "electron_affinity": 4.75}, "bottom": {"ionisation_energy": 7.38, "electron_affinity": 4.75}, "gap": 2.63}, "one-shot HSE06": {"top": {"ionisation_energy": 8.08, "electron_affinity": 3.93}, "bottom": {"ionisation_energy": 8.08, "electron_affinity": 3.93}, "gap": 4.15}}, "the_crystal's_edges": {"r²SCAN+rVV10": {"top": {"ionisation_energy": 7.37, "electron_affinity": 4.82}, "bottom": {"ionisation_energy": 7.37, "electron_affinity": 4.82}, "gap": 2.55}, "one-shot HSE06": {"top": {"ionisation_energy": 8.06, "electron_affinity": 4.01}, "bottom": {"ionisation_energy": 8.06, "electron_affinity": 4.01}, "gap": 4.06}}}, "r²SCAN+rVV10_structure": {"about": "Coordinations are Hoppe's effective ones, with their weighted bond lengths. An anion's charge is Bader's, with its hydrogens'. A face's anions are those down to 1.2 Å under its outer layer of cations.", "space_group_within_0.05_A": "Pmna", "its_cut_leaves_two_like_faces": true, "the_crystal": {"coordination": 6.0, "bond_A": 1.945, "bader_charge_e": 2.36, "anions": ["4 O on 3 cations at 1.95 Å, -1.18 e"]}, "layers_of_cations_from_the_top": {"coordination": [4.5, 5.7, 5.9, 5.9, 5.9, 5.9, 5.7, 4.5], "bond_A": [1.878, 1.945, 1.932, 1.942, 1.942, 1.932, 1.945, 1.878], "bader_charge_e": [2.28, 2.33, 2.36, 2.36, 2.36, 2.36, 2.33, 2.28]}, "spacings_between_them_A": [1.633, 2.111, 1.749, 2.035, 1.749, 2.111, 1.633], "their_changes_from_the_crystal's_percent": [-13.5, 11.9, -7.3, 7.8, -7.3, 11.9, -13.5], "each_face's_anions_and_any_foreign_ones_inside": {"top": ["2 O on 2 cations at 1.83 Å, -1.02 e", "2 O on 3 cations at 1.99 Å, -1.24 e"], "bottom": ["2 O on 2 cations at 1.83 Å, -1.03 e", "2 O on 3 cations at 1.99 Å, -1.24 e"]}, "cell_A": [[3.741, 0.0, 0.0], [-0.001, 9.491, 0.0], [0.0, 0.0, 27.7]], "fractional_positions": {"O": "0.5002 0.7122 0.7477; 0.0002 0.5381 0.7476; 0.0003 0.9448 0.7401; 0.5002 0.3055 0.7401; 0.5002 0.0422 0.6732; 0.0002 0.2080 0.6732; 0.0001 0.7809 0.6710; 0.5002 0.4693 0.6710; 0.0002 0.9548 0.6038; 0.5002 0.2954 0.6038; 0.5002 0.7094 0.6016; 0.0001 0.5408 0.6015; 0.5001 0.0418 0.5354; 0.0002 0.2084 0.5354; 0.0001 0.7910 0.5334; 0.5001 0.4592 0.5334; 0.0001 0.9592 0.4666; 0.5001 0.2910 0.4666; 0.5001 0.7084 0.4646; 0.0001 0.5418 0.4646; 0.0001 0.2094 0.3984; 0.5001 0.0408 0.3984; 0.0001 0.7954 0.3962; 0.5001 0.4548 0.3962; 0.0000 0.9692 0.3290; 0.5000 0.2808 0.3290; 0.5001 0.7079 0.3268; 0.0001 0.5421 0.3268; 0.0000 0.8054 0.2599; 0.5001 0.4446 0.2599; 0.5000 0.0380 0.2523; 0.0000 0.2121 0.2523", "Ti": "0.0002 0.7547 0.7351; 0.5002 0.4955 0.7350; 0.0002 0.9985 0.6761; 0.5002 0.2517 0.6761; 0.0002 0.7510 0.5999; 0.5001 0.4992 0.5999; 0.0001 0.9986 0.5367; 0.5002 0.2517 0.5367; 0.0001 0.7517 0.4633; 0.5001 0.4986 0.4632; 0.5001 0.2510 0.4001; 0.0000 0.9992 0.4001; 0.0001 0.7517 0.3239; 0.5001 0.4984 0.3239; 0.0000 0.9954 0.2649; 0.5000 0.2546 0.2649"}}, "run_times": ["a crystal's r²SCAN+rVV10 relaxation in VASP, with steps from PET-MAD, 2 runs (6 atoms): 218 to 370 s each on 8 vCPUs (AMD EPYC, Intel Xeon).", "a search of the faces with the learned potential PET-MAD, 2 runs (48 atoms): 170 to 353 s each on 16 vCPUs (Intel Xeon).", "a film's r²SCAN+rVV10 relaxation in VASP, with steps from PET-MAD, 2 runs (48 atoms): 878 to 1,030 s each on 16 vCPUs (AMD EPYC).", "a film's single points in VASP, in r²SCAN+rVV10, r²SCAN, PBEsol and the LDA, with Bader's charges by critic2 (48 atoms): 854 s on 16 vCPUs (AMD EPYC).", "a film's one-shot HSE06 single point in VASP, after one in r²SCAN+rVV10 (48 atoms): 1,573 s on 16 vCPUs (AMD EPYC).", "a crystal's single points in VASP, in r²SCAN+rVV10, r²SCAN, PBEsol and the LDA, with Bader's charges by critic2, 3 runs (6 atoms): 139 to 302 s each on 8 vCPUs (AMD EPYC).", "a crystal's one-shot HSE06 single point in VASP, after one in r²SCAN+rVV10, 3 runs (6 atoms): 133 to 351 s each on 8 vCPUs (AMD EPYC)."]}